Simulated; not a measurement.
{"formula": "Ni9Al2As", "space_group": "P4/mmm", "property": "electric field gradients and quadrupole couplings", "method": {"name": "r²SCAN", "program": "our DFT code", "known_error": "In our tests on 74 crystals, none a known magnet or with a U, 83 quadrupole couplings lay typically 10% from the measured ones, but small ones can be far off, and in four salts with nearly degenerate d orbitals Fe's Mössbauer splittings were mostly 1.6 to 3 times too large."}, "notes": ["The gradients are for atoms at rest. Vzz is the tensor's principal value of largest size. A coupling is the size of eQVzz/h, for the isotope's tabulated quadrupole moment Q (Stone, IAEA, INDC(NDS)-0833, 2021). A site's number counts its element's sites in the structure's order.", "The gradient at Ni1, Ni2, Ni3 and Ni4 is less sure than the known error says. In our repeats of gradients over 0.3 × 10²¹ V/m² that passed our other checks, our DFT code's and VASP's sizes differed by over a quarter at 17 of 48 sites of Ni and 12 of 44 of Ir, against 4% of all others.", "The gradients are those of the magnetic state, whose order, uneven filling of the orbitals or slight distortion can give a site a gradient or an asymmetry that the structure's symmetry forbids. Where it makes a site's atoms differ, the largest is given. An NQR line leaves out the hyperfine field of that order, which would split it."], "caution": "Some of these results are doubtful; see the notes after them.", "structure": {"cell": {"a": 3.523, "c": 10.645}, "sites": [["Ni", "1a", 0, 0, 0], ["Ni", "2e", 0, 0.5, 0.5], ["Ni", "2g", 0, 0, 0.333], ["Ni", "4i", 0, 0.5, 0.1676], ["Al", "2h", 0.5, 0.5, 0.3363], ["As", "1c", 0.5, 0.5, 0]], "relaxed_in": "r²SCAN", "starting_structure": "a calculated one from the Alexandria database"}, "values": {"sites": {"Ni1": {"Vzz_1e21_V_per_m2": -6.06, "asymmetry": 0.0, "isotope": "61Ni", "quadrupole_coupling_size_MHz": 23.7, "highest_NQR_line_MHz": 11.9}, "Ni2": {"Vzz_1e21_V_per_m2": 1.46, "asymmetry": 0.95, "isotope": "61Ni", "quadrupole_coupling_size_MHz": 5.73, "highest_NQR_line_MHz": 3.27}, "Ni3": {"Vzz_1e21_V_per_m2": -1.87, "asymmetry": 0.0, "isotope": "61Ni", "quadrupole_coupling_size_MHz": 7.34, "highest_NQR_line_MHz": 3.67}, "Ni4": {"Vzz_1e21_V_per_m2": -4.05, "asymmetry": 0.47, "isotope": "61Ni", "quadrupole_coupling_size_MHz": 15.9, "highest_NQR_line_MHz": 8.22}, "Al": {"Vzz_1e21_V_per_m2": -0.08, "asymmetry": 0.0, "isotope": "27Al", "quadrupole_coupling_size_MHz": 0.293, "highest_NQR_line_MHz": 0.088}, "As": {"Vzz_1e21_V_per_m2": 3.09, "asymmetry": 0.0, "Vzz_axis": "along c", "isotope": "75As", "quadrupole_coupling_size_MHz": 23.3, "highest_NQR_line_MHz": 11.6}}}, "ground_state": {"method": "r²SCAN", "program": "our DFT code", "energy_above_hull_meV_per_atom": 17, "magnetic_order": "antiferromagnetic", "kind_of_order_is_decided_in_this_method": false}, "notes_on_the_results": {"notes": ["By Löwdin's projections, As's p orbital along the axis of Vzz holds 1.22 electrons, and the two across it 1.26 each on average. These counts move charge from anions to cations, so they compare only between sites with like neighbours, and to about 0.03 electron. In our tests an imbalance of under 0.2 electron followed the gradient poorly.", "At Ni1, Ni2, Ni3, Ni4 and Al, a coarser mesh of k-points may change the gradient by up to a quarter, or by 0.04 × 10²¹ V/m² where it is small.", "Where the asymmetry is near 1, Vzz's sign and axis say little.", "The remaining notes are on the crystal's structure and ground state.", "The magnetic order is undecided, since the lowest states are too close to rank with confidence. DFT often gives a metal weak moments that the real one lacks, so this one's may not be real."]}, "run_times": {"this_property": ["Our DFT code, r²SCAN single point with electric field gradients, 2 runs (24 atoms, spin-polarised): 1.8 min (392 k-points) and 2.5 min (676 k-points) on 16 vCPUs (AMD EPYC).", "Our DFT code, r²SCAN single point (24 atoms, 392 k-points, spin-polarised): 2.5 min on 16 vCPUs (AMD EPYC).", "Together these used 1.8 vCPU-hours."]}}